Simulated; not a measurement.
{"formula": "Ca5PdAu4", "space_group": "P4/mmm", "property": "optical response and colour of a metal", "method": {"name": "r²SCAN", "program": "dft", "known_error": "In our tests on 21 metals, its reflectance near 633 nm missed the measured one by 4 percentage points in the median, but by 19 to 28 in copper, TiN and AuAl₂, and in an earlier test by 38 in VN."}, "notes": ["The spectrum is that of independent particles, without local fields or spin–orbit coupling. The free electrons' damping isn't calculated, but taken as 0.1 eV. The transitions between bands are smeared by 0.1 eV, and their lifetimes, which would smooth peaks and dips, are left out.", "A reflectance is a flat surface's at normal incidence, and the colour is that of its mirror reflection in daylight. They and ε are means over polarisations. The film is free-standing and has that mean ε, and the sunlight is AM1.5G. The sphere is far smaller than the wavelength, and a value for a range is a mean over photon energy. The dip is the lowest clear local minimum from 390 to 750 nm, and its place is only rough.", "r²SCAN puts the filled d bands of Au too high, so any transitions from them begin too low, in a true metal by some tenths of an eV.", "The lowest plasmon is taken as the first energy at which ε₁ rises through zero with an ε₂ under 2, or under 5 if that zero is sharp. The strongest peak of energy loss can lie far higher. Over 8 eV ε₁ often grazes zero, so the plasmon can be many eV wide, and another zero could have counted. Its energy hasn't been tested against measurement."], "structure": {"cell": {"a": 3.601, "c": 17.795}, "sites": [["Ca", "1a", 0, 0, 0], ["Ca", "2g", 0, 0, 0.2025], ["Ca", "2g", 0, 0, 0.4044], ["Pd", "1d", 0.5, 0.5, 0.5], ["Au", "2h", 0.5, 0.5, 0.1008], ["Au", "2h", 0.5, 0.5, 0.3047]], "relaxed_in": "r²SCAN", "starting_structure": "a calculated one from the Alexandria database"}, "values": {"unscreened_plasma_energy_of_free_electrons_eV": 6.09, "least_unscreened_plasma_energy_over_polarisations_eV": 5.89, "polarisation_of_plasmon_and_onset": "none, as they are those of the mean ε", "lowest_plasmon_eV": 10.7, "interband_onset_eV": null, "reflectance_percent": {"450 nm": 48, "550 nm": 52, "633 nm": 62, "650 nm": 64}, "permittivity_at_633_nm": {"ε1": -6.0, "ε2": 7.1}, "dip_in_reflectance": {"wavelength_nm": 520, "reflectance_percent": 48}, "interband_ε2": {"0.5 eV": 18, "0.75 eV": 9.1, "1 eV": 19, "1.25 eV": 11, "1.5 eV": 5.5, "2 eV": 6.6, "3 eV": 4.9, "5 eV": 5.4}, "plasmonic_quality_−ε1/ε2_at_633_nm": 0.84, "colour_CIELAB": {"L*": 78, "a*": 5, "b*": 6, "C*": 8}, "sunlight_absorbed_by_an_opaque_piece_percent": 31, "daylight_through_a_10_nm_film_percent": 48, "width_of_hyperbolic_range_eV": 0.0, "absorption_of_a_small_sphere_in_water_um2_per_um3": {"400 to 700 nm": 40, "700 to 1350 nm": 5.8}, "mean_interband_ε2_from_800_to_2500_nm": 12}, "ground_state": {"method": "r²SCAN", "program": "dft", "energy_above_hull_meV_per_atom": 38, "magnetic_order": "none"}, "notes_on_the_results": {"notes": ["The free electrons' plasma energy is 6.09 eV (6.2 across c and 5.9 along c). The mean ε₁ first rises through zero at 4.24 eV, but with an ε₂ of 3.5 that is too damped to count as a plasmon. With such a loss a zero counts only if its width is under a fifth of its energy, and this one's width is 3.40 eV. The lowest zero that is sharp, or has little loss, is the plasmon at 10.70 eV.", "Up to 8 eV, the mean ε₂ of the transitions between bands has local peaks of 20 at 1.0 eV, 5.6 at 5.1 eV and 4.3 at 7.5 eV. It is already over 1 at 0.3 eV, the lowest energy that is looked at, so no onset is given. A clear window, in which it stays under 1 just above the plasmon, is looked for only where the plasmon lies under 5 eV.", "At 633 nm, by axis, ε is −6.7 + 5.4i across c and −4.6 + 11i along c. Depending on the polarisation, it reflects 66% across c and 54% along c, a contrast of 12 points.", "Between 0.5 and 5 eV, a small sphere of it in water absorbs with its most prominent peak at 3.71 eV, where its cross-section for each volume is 73 μm² per μm³ and ε is −1.5 + 3.4i for the polarisation that absorbs most. The sphere's plasmon needs ε₁ near −3.5 and a small ε₂.", "From 3.93 eV to 4.28 eV, ε₁ is negative for one polarisation and positive for another, and that is the widest of several such stretches. But to count as hyperbolic it has to be larger in size than ε₂ in both, and no such range is 0.05 eV wide. Within that stretch it comes nearest at 4.04 eV, where ε is −0.54 + 4.0i across c and 0.41 + 3.5i along c."]}, "run_times": {"this_property": ["r²SCAN single point with independent-particle optics (10 atoms, 288 k-points, 171 bands, k·p interpolation between the k-points): 2.7 min on 4 vCPUs (AMD EPYC)."]}}